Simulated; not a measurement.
{"formula": "Sr3Ni2Ga3", "space_group": "C2/m", "property": "optical response and colour of a metal", "method": {"name": "r²SCAN", "program": "dft", "known_error": "In our tests on 21 metals, its reflectance near 633 nm missed the measured one by 4 percentage points in the median, but by 19 to 28 in copper, TiN and AuAl₂, and in an earlier test by 38 in VN."}, "notes": ["The spectrum is that of independent particles, without local fields or spin–orbit coupling. The free electrons' damping isn't calculated, but taken as 0.1 eV. The transitions between bands are smeared by 0.1 eV, and their lifetimes, which would smooth peaks and dips, are left out.", "A reflectance is a flat surface's at normal incidence, and the colour is that of its mirror reflection in daylight. They and ε are means over polarisations. The film is free-standing and has that mean ε, and the sunlight is AM1.5G. The sphere is far smaller than the wavelength, and a value for a range is a mean over photon energy.", "The lowest plasmon is taken as the first energy at which ε₁ rises through zero with an ε₂ under 2, or under 5 if that zero is sharp. The strongest peak of energy loss can lie far higher. Over 8 eV ε₁ often grazes zero, so the plasmon can be many eV wide, and another zero could have counted. Its energy hasn't been tested against measurement."], "values": {"unscreened_plasma_energy_of_free_electrons_eV": 3.93, "least_unscreened_plasma_energy_over_polarisations_eV": 2.84, "polarisation_of_plasmon_and_onset": "in the direction in which the crystal conducts best", "lowest_plasmon_eV": 11.32, "interband_onset_eV": null, "reflectance_percent": {"450 nm": 50, "550 nm": 56, "633 nm": 55, "650 nm": 57}, "permittivity_at_633_nm": {"ε1": -4.8, "ε2": 11}, "interband_ε2": {"0.5 eV": 66, "0.75 eV": 46, "1 eV": 28, "1.25 eV": 20, "1.5 eV": 14, "2 eV": 11, "3 eV": 6.1, "5 eV": 3.9}, "plasmonic_quality_−ε1/ε2_at_633_nm": 0.43, "colour_CIELAB": {"L*": 79, "a*": -2, "b*": 4, "C*": 5}, "sunlight_absorbed_by_an_opaque_piece_percent": 38, "daylight_through_a_10_nm_film_percent": 38, "width_of_hyperbolic_range_eV": 0.0, "absorption_of_a_small_sphere_in_water_um2_per_um3": {"400 to 700 nm": 30, "700 to 1350 nm": 6.4}, "mean_interband_ε2_from_800_to_2500_nm": 32}, "structure": {"cell": {"a": 17.408, "b": 4.094, "c": 5.533, "beta": 99.41}, "sites": [["Sr", "2a", 0, 0, 0], ["Sr", "4i", 0.1549, 0, 0.5649], ["Ni", "4i", 0.2217, 0, 0.0762], ["Ga", "2d", 0, 0.5, 0.5], ["Ga", "4i", 0.3455, 0, 0.9324]], "relaxed_in": "r²SCAN", "starting_structure": "a calculated one from the Alexandria database"}, "ground_state": {"method": "r²SCAN", "program": "dft", "energy_above_hull_meV_per_atom": 47, "magnetic_order": "none"}, "notes_on_the_results": {"notes": ["The free electrons' plasma energy is 3.93 eV (4.6 along b, 4.1 along a and 2.8 perpendicular to the ab plane). The plasmon is given for light polarised in the direction in which the crystal conducts best. With the transitions between bands, the lowest plasmon lies at 11.32 eV, where that polarisation's ε₁ rises through zero and ε₂, with the free electrons' part, is 0.58.", "For light polarised in the direction in which the crystal conducts best, the ε₂ of the transitions between bands is already over 1 at 0.3 eV, the lowest energy that is looked at, so no onset is given. A clear window, in which it stays under 1 just above the plasmon, is looked for only where the plasmon lies under 5 eV.", "At 633 nm, by axis, ε is −8.1 + 9.4i along b, −3.9 + 13i at 23° from a and −2.4 + 11i at 32° from c. Depending on the polarisation, the reflectance runs from 48 to 64%, a contrast of 16 points.", "The absorption of a small sphere of it in water has no strong, clear peak between 0.5 and 5 eV, but rises to 87 μm² per μm³ by 5 eV. The sphere's plasmon needs ε₁ near −3.5 and a small ε₂.", "From 3.16 eV to 3.60 eV, ε₁ is negative for one polarisation and positive for another, and that is the widest of several such stretches. But to count as hyperbolic it has to be larger in size than ε₂ in both, and no such range is 0.05 eV wide. Within that stretch it comes nearest at 3.36 eV, where ε is −2.2 + 5.0i along b and 0.76 + 6.4i at 48° from c."]}, "run_times": {"this_property": ["r²SCAN single point with independent-particle optics (8 atoms, 336 k-points, 168-point k-mesh for the optics, 134 bands, k·p interpolation between the k-points): 2.1 min on 4 vCPUs (AMD EPYC)."]}}